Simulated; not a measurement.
{"formula": "Ba2InBiO", "space_group": "P2_1/m", "property": "band gap", "method": {"name": "HSE06, without phonons or spin–orbit coupling, but for the values that name the coupling", "program": "dft", "known_error": "In our tests on 27 semiconductors to which it gave under 1 eV, HSE06 missed the measured gap by 0.2 eV on average."}, "notes": ["HSE06's band edges were sought on its k-mesh, at points where the ground state's bands lie at or near their edges, and where its own levels pointed to a narrower gap. So a place that symmetry doesn't fix is usually taken from those bands, and is only rough.", "The change that spin–orbit coupling makes to the gap is from HSE06 made self-consistent with it.", "In our tests on 16 gaps under 4 eV, HSE06 with the coupling was 0.2 eV narrower than measured on average, and it can be 1 eV narrower in an ionic crystal.", "Coordinates of k are in the reciprocal axes of the conventional cell."], "structure": {"cell": {"a": 7.121, "b": 4.628, "c": 10.304, "beta": 104.8}, "sites": [["Ba", "2e", 0.1783, 0.25, 0.3962], ["Ba", "2e", 0.7046, 0.25, 0.9092], ["In", "2e", 0.6467, 0.25, 0.3309], ["Bi", "2e", 0.1771, 0.25, 0.7964], ["O", "2e", 0.3469, 0.25, 0.2157]], "relaxed_in": "r²SCAN+rVV10", "starting_structure": "a calculated one from the Alexandria database"}, "values": {"band_gap_eV": 0.42, "gap_type": "indirect", "valence_top_at": "near k = (0.47, 0.11, 0.07)", "conduction_bottom_at": "zone-boundary point k = (0.5, 0, −0.5)", "least_direct_gap_eV": 0.59, "least_direct_gap_at": "zone-boundary point k = (0.5, 0, −0.5)", "band_gap_with_spin_orbit_eV": 0.34, "least_direct_gap_with_spin_orbit_eV": 0.42}, "ground_state": {"method": "r²SCAN+rVV10", "program": "dft", "energy_above_hull_meV_per_atom": 51, "band_gap_eV": 0.29, "band_gap_with_spin_orbit_eV": 0.25, "magnetic_order": "none"}, "notes_on_the_results": {"notes": ["The coupling changes the ground state's gap by at most a third, and on average narrows its direct gaps by under a third of the least one, so the bands are taken not to be inverted by it."]}, "run_times": {"this_property": ["HSE06 single point with band energies, 8 runs (10 atoms): from 12 s (12 k-points, bands at 5 k-points) to 32 s (50 k-points, bands at 6 k-points) on 16 vCPUs (AMD EPYC), summing to 2.7 min.", "HSE06+SOC single point with band energies, 2 runs (10 atoms, 30 k-points): 60 s (bands at 3 k-points) and 81 s (bands at 7 k-points) on 32 vCPUs (AMD EPYC).", "Together these used 2.0 vCPU-hours."]}}